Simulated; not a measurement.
{"material": "Im-3m Mo(110) on Pm-3m Sr₃SnO(110)", "family": "joints between two conductors", "design": {"substrate": "Sr3SnO", "film": "Mo", "fit": 1}, "method": "One abrupt interface between two stoichiometric slabs in vacuum, at 0 K, with the film strained to the substrate. Indices are on the axes of each space group's standard setting. Each crystal was relaxed beforehand in r²SCAN+rVV10 in VASP. The learned potential PET-MAD ranked its faces and endings, and with D3 chose the arrangement, and but for magnetic metals and some other magnets set the film's thinning and inner displacements and each slab's far face, which DFT holds as they are. r²SCAN+rVV10 in our DFT code (PAW, 480 eV, dipole correction) relaxed up to 6 Å on each side of the interface, and the same atoms of each slab alone, for up to three pairs of endings. The values are those of the pair with the highest work of separation less the cost of its two cuts, which is the potential's less what the bare slabs gain in DFT.", "check_against_measurements": {"summary": "The works were compared with published values for 30 pairs. The 6 pairs of solid elements, whose values rest on estimated surface energies, were 0.27 J/m² off (root mean square), but the 24 of a metal on a carbide, nitride or boride, mostly measured as liquid drops and then raised by 28% (the median by which the solid metals' calculated surface energies exceed their liquids' measured surface tensions), were 1.3 J/m² too high on average, and their differences hardly beat predicting none (1.15 against 1.26 J/m²). The work functions of 41 faces, nearly all of elements, were 0.31 eV off, and 0.11 eV too low on average. Works between other compounds, and the distance, are unchecked. About a fifth of the library was added after this comparison: most of its magnets, ordered alloys and semimetals, every crystal of over 24 atoms, and those with Pr, Nd or a noble gas.", "properties": {"work of separation": {"bar": "missed, with an error in a change of 1.18 J/m², against a bar of 0.45 and 1.44 for predicting no change", "least_change_taken_as_resolved": "1.45 J/m²"}, "contact potential": {"bar": "missed, with an error in a change of 0.41 eV, against a bar of 0.30 and 0.82 for predicting no change", "least_change_taken_as_resolved": "0.45 eV"}}}, "warnings": ["Nothing tests how far the two crystals would react in time, or whether this interface could be grown. Other faces, endings or oxygen contents can give very different values."], "caution": "Some of these results are doubtful; see the notes after them.", "substrate": {"formula": "Sr3SnO", "space_group": "Pm-3m", "lattice_lengths_A": [5.131, 5.131, 5.131], "face": "(110)", "cells_in_the_ending": 1, "outer_planes_before_relaxing": "Sr, SrSnO at 1.8 Å (the cut goes through a plane of Sr₂, and leaves it partly filled, with Sr)", "on_the_relaxed_bare_face": "each element's outermost atom lies at a depth of 0.0 Å for Sr, 1.4 Å for O and 1.6 Å for Sn", "bare_work_function_eV": 1.88}, "film": {"formula": "Mo", "space_group": "Im-3m", "lattice_lengths_A": [3.149, 3.149, 3.149], "face": "(110)", "cells_in_the_ending": 1, "outer_planes_before_relaxing": "Mo, Mo at 2.2 Å", "note": "The lattice lengths are the unstrained crystal's, and the bare levels the strained film's.", "bare_work_function_eV": 4.77}, "fit": "11 cells of Mo(110) on 2 of Sr₃SnO(110), with [1-13] along [001], in 74.5 Å² and 106 atoms; the film is strained by −1.7% and −1.7% in the plane and +1.2% along its normal", "values": {"work_of_separation_J_per_m2": 1.33, "shortest_distance_across_A": 2.83, "contact_potential_eV": 2.89}, "standard_errors": {"contact_potential_eV": 0.12}, "definitions": {"work_of_separation_J_per_m2": "The energy to part the interface into two relaxed slabs, with the film still strained.", "shortest_distance_across_A": "The shortest distance between an atom of the substrate and one of the film.", "contact_potential_eV": "The film's work function less the substrate's, on the bare faces that join.", "standard_errors": "Rough allowances for tied endings, a field in a slab, charge in r²SCAN's bands or a semimetal's gap on the k-mesh. They aren't statistical, and leave out the method's own error."}, "search": ["the learned potential PET-MAD, with D3's dispersion, relaxed 32 placings, and has a work of separation of 1.41 J/m² for this one", "Sr₃SnO ends, before relaxing and in one cell of its face, in Sr, SrSnO at 1.8 Å (the cut goes through a plane of Sr₂, and leaves it partly filled, with Sr)"], "other_endings": [], "bonding": "shortest distance across 2.83 Å (Mo–Sn, the film's atom first); contacts within 1.17 times their covalent radii and 0.7 Å of both atoms' shortest: Mo–Sn 5.4 per nm² at 2.83–3.23 Å, Mo–Sr 14.8 per nm² at 2.97–4.06 Å", "structure": {"cell_A": [[5.131, 0.0, 0.0], [0.0, 14.513, 0.0], [0.0, 0.0, 40.96]], "symbols": "Sr Sr Sn O Sr Sr Sr Sn O Sr Sr Sr Sn O Sr Sr Sr Sn O Sr Sr Sr Sn O Sr Sr Sr Sn O Sr Sr Sr Sn O Sr Sr Sr Sn O Sr Mo Mo Mo Mo Mo Mo Mo Mo Mo Mo Mo Mo Mo Mo Mo Mo Mo Mo Mo Mo Mo Mo Mo Mo Mo Mo Mo Mo Mo Mo Mo Mo Mo Mo Mo Mo Mo Mo Mo Mo Mo Mo Mo Mo Mo Mo Mo Mo Mo Mo Mo Mo Mo Mo Mo Mo Mo Mo Mo Mo Mo Mo Mo Mo Mo Mo", "substrate_atoms": 40, "positions_from_the_learned_potential_A": [[2.56, 2.23, 6.72], [5.13, 14.38, 8.06], [5.13, 3.52, 8.26], [2.56, 0.23, 8.14], [2.57, 5.33, 9.74], [2.56, 1.68, 10.13], [5.13, 3.67, 11.79], [5.13, 14.46, 11.77], [2.56, 3.62, 11.79], [2.57, 1.81, 13.59], [2.57, 5.44, 13.59], [0.02, 0.04, 15.38], [5.1, 3.64, 15.35], [2.58, 14.5, 15.33], [2.49, 5.1, 16.99], [2.64, 1.74, 17.4], [0.28, 2.92, 19.91], [0.04, 14.39, 18.76], [2.42, 3.72, 18.9], [2.74, 5.57, 20.37], [2.56, 9.48, 6.72], [5.13, 7.12, 8.06], [5.13, 10.77, 8.26], [2.56, 7.49, 8.14], [2.57, 12.58, 9.74], [2.56, 8.93, 10.13], [5.13, 10.93, 11.79], [5.13, 7.2, 11.77], [2.56, 10.88, 11.79], [2.57, 9.07, 13.59], [2.57, 12.7, 13.59], [5.11, 7.28, 15.38], [0.01, 10.71, 15.45], [2.55, 7.2, 15.55], [2.59, 12.55, 17.08], [2.56, 9.1, 17.59], [0.04, 10.92, 19.64], [0.12, 7.75, 20.71], [2.58, 11.08, 18.96], [2.61, 13.28, 20.38], [4.75, 5.22, 34.24], [3.35, 4.57, 32.07], [4.75, 5.22, 29.82], [3.35, 4.57, 27.58], [4.75, 5.24, 25.32], [3.34, 4.53, 23.25], [0.09, 7.86, 34.24], [3.82, 7.2, 32.07], [0.08, 7.86, 29.82], [3.81, 7.21, 27.57], [0.09, 7.87, 25.26], [3.8, 7.21, 23.1], [2.42, 6.54, 34.24], [1.02, 5.88, 32.07], [2.42, 6.54, 29.82], [1.01, 5.9, 27.57], [2.4, 6.57, 25.32], [0.96, 5.87, 23.04], [0.55, 10.5, 34.24], [4.28, 9.84, 32.07], [0.55, 10.5, 29.82], [4.29, 9.83, 27.56], [0.57, 10.49, 25.27], [4.3, 9.86, 23.02], [2.89, 9.18, 34.24], [1.49, 8.52, 32.07], [2.88, 9.18, 29.82], [1.48, 8.53, 27.57], [2.9, 9.18, 25.3], [1.54, 8.53, 23.03], [1.02, 13.14, 34.24], [4.75, 12.48, 32.07], [1.02, 13.14, 29.82], [4.75, 12.47, 27.57], [1.01, 13.15, 25.31], [4.81, 12.48, 23.09], [3.35, 11.82, 34.24], [1.95, 11.16, 32.07], [3.35, 11.82, 29.82], [1.95, 11.16, 27.57], [3.37, 11.8, 25.31], [1.97, 11.16, 23.13], [1.49, 1.26, 34.24], [0.09, 0.61, 32.07], [1.48, 1.27, 29.82], [0.09, 0.6, 27.59], [1.48, 1.28, 25.34], [0.08, 0.63, 23.01], [3.82, 14.46, 34.24], [2.42, 13.8, 32.07], [3.82, 14.46, 29.82], [2.42, 13.79, 27.58], [3.84, 14.46, 25.32], [2.44, 13.85, 23.28], [1.95, 3.9, 34.24], [0.55, 3.25, 32.07], [1.95, 3.9, 29.82], [0.55, 3.25, 27.59], [1.95, 3.92, 25.32], [0.56, 3.22, 23.15], [4.28, 2.58, 34.24], [2.89, 1.93, 32.07], [4.28, 2.58, 29.82], [2.89, 1.93, 27.58], [4.29, 2.56, 25.32], [2.88, 1.93, 23.11]], "relaxed_positions_A": [[2.56, 2.23, 6.72], [5.13, 14.38, 8.06], [5.13, 3.52, 8.26], [2.56, 0.23, 8.14], [2.57, 5.33, 9.74], [2.56, 1.68, 10.13], [5.13, 3.67, 11.79], [5.13, 14.46, 11.77], [2.56, 3.62, 11.79], [2.57, 1.81, 13.59], [2.57, 5.44, 13.59], [0.02, 0.04, 15.36], [5.1, 3.63, 15.33], [2.58, 14.51, 15.31], [2.49, 5.11, 16.97], [2.64, 1.76, 17.39], [0.28, 2.94, 19.88], [0.04, 14.37, 18.7], [2.43, 3.73, 18.9], [2.76, 5.64, 20.34], [2.56, 9.48, 6.72], [5.13, 7.12, 8.06], [5.13, 10.77, 8.26], [2.56, 7.49, 8.14], [2.57, 12.58, 9.74], [2.56, 8.93, 10.13], [5.13, 10.93, 11.79], [5.13, 7.2, 11.77], [2.56, 10.88, 11.79], [2.57, 9.07, 13.59], [2.57, 12.7, 13.59], [5.11, 7.3, 15.37], [0.01, 10.75, 15.42], [2.55, 7.2, 15.5], [2.59, 12.56, 17.06], [2.56, 9.13, 17.6], [0.03, 10.95, 19.6], [0.15, 7.78, 20.73], [2.58, 11.12, 18.95], [2.61, 13.31, 20.38], [4.76, 5.2, 34.26], [3.36, 4.55, 32.09], [4.76, 5.2, 29.84], [3.36, 4.54, 27.59], [4.76, 5.21, 25.32], [3.34, 4.52, 23.22], [0.1, 7.84, 34.26], [3.83, 7.18, 32.09], [0.1, 7.84, 29.84], [3.83, 7.18, 27.58], [0.09, 7.85, 25.29], [3.81, 7.19, 23.13], [2.43, 6.52, 34.26], [1.03, 5.87, 32.09], [2.43, 6.52, 29.84], [1.03, 5.87, 27.58], [2.4, 6.53, 25.34], [0.97, 5.84, 23.05], [0.56, 10.48, 34.26], [4.3, 9.82, 32.09], [0.56, 10.48, 29.84], [4.3, 9.81, 27.58], [0.57, 10.47, 25.3], [4.32, 9.85, 23.02], [2.9, 9.16, 34.26], [1.5, 8.5, 32.09], [2.89, 9.16, 29.84], [1.49, 8.51, 27.58], [2.91, 9.16, 25.32], [1.54, 8.51, 23.09], [1.03, 13.12, 34.26], [4.76, 12.46, 32.09], [1.03, 13.12, 29.84], [4.76, 12.46, 27.59], [1.02, 13.13, 25.34], [4.81, 12.45, 23.12], [3.36, 11.8, 34.26], [1.96, 11.14, 32.09], [3.36, 11.8, 29.84], [1.96, 11.14, 27.59], [3.38, 11.77, 25.33], [1.99, 11.13, 23.14], [1.5, 1.25, 34.26], [0.1, 0.59, 32.09], [1.49, 1.25, 29.84], [0.1, 0.59, 27.6], [1.48, 1.26, 25.35], [0.08, 0.59, 23.02], [3.83, 14.44, 34.26], [2.43, 13.78, 32.09], [3.83, 14.44, 29.84], [2.43, 13.78, 27.59], [3.84, 14.44, 25.34], [2.43, 13.8, 23.3], [1.96, 3.88, 34.26], [0.56, 3.23, 32.09], [1.96, 3.88, 29.84], [0.56, 3.23, 27.59], [1.95, 3.89, 25.33], [0.56, 3.2, 23.16], [4.3, 2.56, 34.26], [2.9, 1.91, 32.09], [4.29, 2.57, 29.84], [2.89, 1.91, 27.59], [4.29, 2.54, 25.33], [2.88, 1.89, 23.12]], "largest_force_eV_per_A": 0.07}, "notes_on_the_results": {"warnings": ["Sr₃SnO has few states at its Fermi level, which its faces, strain or doping can therefore move, and it's calculated without spin–orbit coupling. On this k-mesh its slab shows a gap of 0.23 eV, within which that level is unsure, and the standard errors allow half of it.", "The joined cell has rearranged, moving an atom of Sn in Sr₃SnO by 1.8 Å, and another search could end elsewhere."]}, "run_times": ["structure search with the learned potential PET-MAD and D3 (106 atoms): 191 s on 16 vCPUs (AMD EPYC).", "r²SCAN+rVV10 relaxation of a slab in our DFT code, 2 runs (66 to 106 atoms): 109 to 378 s each on 16 vCPUs (AMD EPYC).", "r²SCAN+rVV10 single point of a slab in our DFT code (106 atoms): 410 s on 60 vCPUs (Intel Xeon).", "r²SCAN+rVV10 relaxation of a slab in our DFT code (40 atoms): 182 s on 16 vCPUs (Intel Xeon).", "r²SCAN+rVV10 single point of a slab in our DFT code (40 atoms): 276 s on 16 vCPUs (AMD EPYC).", "r²SCAN+rVV10 single point of a slab in our DFT code (66 atoms): 174 s on 16 vCPUs (AMD EPYC)."]}